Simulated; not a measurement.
{"formula": "NbV3O8", "space_group": "Cm", "property": "Bader charges", "method": {"name": "r²SCAN+U (U = 1 eV on V), with Bader's analysis of the density", "program": "our DFT code", "known_error": "In our tests on over 100 crystals, our DFT code's and VASP's mean charges of an element differed by 0.01 e in the median, and by about 0.3 e at most, in perchlorates, where our DFT code's match a calculation with all the electrons."}, "notes": ["Sites are numbered by element in the order of the structure's list, and are given only where an element's atoms differ by 0.05 e or more.", "A Bader charge is not an oxidation state: in a salt it's usually smaller, and in an alloy it also counts how the atoms share the space.", "Our own script averages the atoms' charges, and gives any maximum of the density on a bond between two like atoms of a non-metal or metalloid to those atoms.", "The remaining notes are on the crystal's structure and ground state.", "In our tests on oxides, the gap in r²SCAN with a U missed measured ones by 0.5 eV on average, and was about as often too wide as too narrow.", "r²SCAN+U can choose the wrong magnetic order, or give one to a crystal that really has none."], "structure": {"cell": {"a": 12.188, "b": 3.794, "c": 6.592, "beta": 106.46}, "sites": [["Nb", "2a", 0, 0, 0], ["V", "2a", 0.0996, 0, 0.5806], ["V", "2a", 0.2955, 0, 0.9723], ["V", "2a", 0.396, 0, 0.5442], ["O", "2a", 0.0636, 0, 0.2815], ["O", "2a", 0.1351, 0, 0.9065], ["O", "2a", 0.2496, 0, 0.6453], ["O", "2a", 0.3329, 0, 0.2887], ["O", "2a", 0.4617, 0, 0.9358], ["O", "2a", 0.5567, 0, 0.571], ["O", "2a", 0.8342, 0, 0.9838], ["O", "2a", 0.937, 0, 0.6281]], "relaxed_in": "r²SCAN+U (U = 1 eV on V)", "starting_structure": "a calculated one from the Materials Project"}, "values": {"mean_charges_e": {"Nb": 2.86, "V": 2.13, "O": -1.16}, "charges_of_unlike_sites_e": {"V1": 2.22, "V2": 2.02, "V3": 2.15, "O1": -1.08, "O2": -1.2, "O3": -1.11, "O4": -0.97, "O5": -1.27, "O6": -1.16, "O7": -1.21, "O8": -1.25}, "mean_basin_volumes_Å3": {"Nb": 9.3, "V": 7.6, "O": 14.0}}, "ground_state": {"method": "r²SCAN+U", "program": "our DFT code", "energy_above_hull_meV_per_atom": 27, "magnetic_order": "antiferromagnetic"}, "run_times": {"this_property": ["Our DFT code, r²SCAN+U single point with Bader charges (24 atoms, 144 k-points, spin-polarised): 2.4 min on 16 vCPUs (AMD EPYC)."]}}